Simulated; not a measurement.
{"formula": "TbNiAl4", "space_group": "Cmcm", "property": "orbital make-up of the electronic states", "method": {"name": "r²SCAN, with Löwdin's projections of the states", "program": "our DFT code", "known_error": "In our tests on 61 crystals, our DFT code and VASP agreed within 0.05 eV on a centre and 1 point on a share nine times in ten, but another choice of orbitals often changes a share by 10 to 60% of itself, and typically moves a centre by 0.1 eV, or by 0.3 for an early metal's d and 0.7 for a metal's p."}, "notes": ["Our DFT code projects the states on free atoms' orbitals, made orthogonal by Löwdin's method, and our own script averages over energy, so counts and shares are approximate.", "A shell's centre is the mean energy of the middle 80% of its filled states, over all its element's atoms, and its marks are the means around their 10% and 90% points. Its count includes its share of the bonds, so a formally empty shell has one too.", "Energies are from the Fermi level, and states are counted down to −12 eV, or −17 for Tb 5d and Al 3p. A shell may have gaps between its marks, so its centre is a mean and needn't be a level. Weight in a distant band can pull a mark far out, and the centre too.", "Densities of states are of both spins, and are converged to about 5%, except beside narrow peaks and in dips. Those at the Fermi level are averaged over about 0.1 eV, so beside a steep edge they take in its tail.", "The rest of the states lies in shells that aren't named, such as most elements' outer s, or in no orbital, as between the atoms. Most metals' empty p shells aren't projected on, so their neighbours' counts and shares take in part of that weight.", "The d shell of Tb is wide enough to take in part of the neighbours' states, so its weight in the filled states and at the Fermi level can be too high.", "The remaining notes are on the crystal's structure and ground state.", "Tb is calculated as trivalent, with its 4f electrons held in the core, so their moment and levels are left out. Its PAW file is pslibrary's, regenerated with an added f projector that was set by agreement with VASP."], "values": {"filled_shells": {"Tb 5d": {"electrons_per_atom": 2.5, "centre_eV": -2.55, "lower_mark_eV": -6.0, "upper_mark_eV": -0.5}, "Ni 3d": {"electrons_per_atom": 8.9, "centre_eV": -2.6, "lower_mark_eV": -3.8, "upper_mark_eV": -1.5}, "Al 3p": {"electrons_per_atom": 2.2, "centre_eV": -3.5, "lower_mark_eV": -7.5, "upper_mark_eV": -0.9}}, "states_at_the_fermi_level_per_eV_per_atom": 0.33, "mean_states_per_eV_per_atom_in_ranges_from_the_fermi_level": {"−1.5 to 0 eV": 0.42, "−0.3 to 0 eV": 0.33, "0 to 0.3 eV": 0.26, "0 to 1.5 eV": 0.34}, "shares_at_the_fermi_level_percent": {"Al 3p": 45, "Tb 5d": 27, "Ni 3d": 14, "the rest": 14}, "states_at_the_fermi_level_per_eV_per_atom_of_its_element": {"Tb 5d": 0.52, "Ni 3d": 0.28, "Al 3p": 0.22}}, "structure": {"cell": {"a": 4.047, "b": 15.391, "c": 6.573}, "sites": [["Tb", "4c", 0, 0.3828, 0.25], ["Ni", "4c", 0, 0.7263, 0.25], ["Al", "4a", 0, 0, 0], ["Al", "4c", 0, 0.5774, 0.25], ["Al", "8f", 0, 0.1898, 0.0532]], "relaxed_in": "r²SCAN", "starting_structure": "a calculated one from the Materials Project"}, "ground_state": {"method": "r²SCAN", "program": "our DFT code", "energy_above_hull_meV_per_atom": 0, "magnetic_order_without_4f_moments": "none"}, "notes_on_the_results": {"notes": ["Within 1.5 eV of the Fermi level the density of states, per eV and atom and averaged over about 0.1 eV, is highest (0.81) at the lower end of that range. Within 1.5 eV of the Fermi level it is lowest (0.23) at +0.25 eV."]}, "run_times": {"this_property": ["Our DFT code, r²SCAN single point with density of states (12 atoms, 486 k-points, 2,890-point k-mesh for the density of states): 34 s on 16 vCPUs (AMD EPYC)."]}}